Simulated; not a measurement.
{"material": "amorphous Zr₉₂Hf₈ oxide", "nominal_atomic_percent": {"Hf": 2.67, "O": 66.67, "Zr": 30.67}, "how_its_cells_were_made": "The learned potential PET-MAD-S 1.6 cooled 6 melts of about 100 atoms (starting temperature 3500 to 4200 K) at 80 to 280 K/ps, with its pressure corrected to DFT's, to 45% of their starting temperature, and then to 300 K in a few ps. VASP, in r²SCAN+rVV10 without spin, then relaxed each glass's atoms and volume at 0 K. Springs kept the hot anions from pairing. So fast a quench leaves more disorder than a real glass has, and the composition may really crystallise or unmix.", "cells": 6, "density": {"method": "The volume that VASP's r²SCAN+rVV10 gave after the learned potential's quench.", "known_error": "It was 4% from the measured density (root mean square) in 45 oxide glasses and dense films.", "g_per_cm3": 5.83}, "thermal_conductivity": {"method": "Calculated by the harmonic theory of Allen and Feldman, in r²SCAN+rVV10 without spin, by our plane-wave PAW DFT code. That relaxed each cell's atoms again at its volume, to 0.003 eV/Å, and found its force constants by perturbation theory, at 500 eV and Γ. They were interpolated to 4×4×4 wavevectors, with the long-ranged forces of the Born charges. A mode's diffusivity sums its couplings to the others by the heat flux, and we gave that sum's delta function a Gaussian's standard deviation of 1.1 to 1.2 meV, which is four spacings of the lower half of the modes. The modes have Bose–Einstein statistics, and the structure is frozen at every temperature. Anharmonicity, the long free paths of sound waves, any electrons' heat and a film's interfaces are left out.", "known_error": "It usually reads low, and it failed its check on films. For about 55 bulk oxide glasses at room temperature, it gave a median 0.8 of the measured value, and 0.65 to 1.1 for eight in ten. About a quarter of those were measured as diffusivities, which we multiplied by our own heat capacities. For 19 oxide and nitride films the median was 0.8 too, but that range was 0.5 to 1.6, and it predicted the changes between one laboratory's films no better than assuming none. In–Zn and In–Ga–Zn oxides read 0.45 to 0.75, and no oxide of Hf or Zr could be checked. Other temperatures are nearly unchecked, and the cold values can be much lower still, as Si₃N₄'s was at 100 K.", "numerical_tests": "In tests on three to fourteen oxide cells each, other k-points, a higher cutoff or HSE06 moved the value at 300 K by under 2%. Twice the atoms moved Al₂O₃'s by 2%, and SiO₂'s by −1 ± 8%. VASP's force constants, with our own sum, agreed within 3% in two cells.", "cautions": ["Some of these results are doubtful; see the notes after them."], "at_300_k_w_per_m_k": 1.04, "its_standard_error_over_the_cells": 0.02, "by_cell_at_300_k_w_per_m_k": {"1": 1.11, "2": 1.07, "3": 1.09, "4": 1.03, "5": 0.982, "6": 0.984}, "thermal_diffusivity_at_300_k_mm2_per_s": 0.411, "by_temperature_w_per_m_k": {"100 K": 0.491, "150 K": 0.709, "200 K": 0.863, "250 K": 0.97, "300 K": 1.04, "400 K": 1.13, "500 K": 1.18, "600 K": 1.21}, "notes_on_the_results": {"cautions": ["In cell 1, the Bragg reflections are near or over our limit for a glass, so there may be some crystalline order.", "In cell 5, some interpolated modes away from Γ are imaginary, and are left out."]}}, "minimum_thermal_conductivity": {"method": "Cahill and Pohl's formula, for comparison, with the speeds of sound from Voigt's averages of VASP's r²SCAN+rVV10 elastic constants. For those a learned potential proposed how the ions follow a strain.", "known_error": "For about 75 oxides and nitrides, the value at 300 K was a median 1.0 times the measured one, and 0.7 to 1.6 for eight in ten. Such cells' Young's moduli average about a fifth under the measured ones, so the speeds are probably a tenth low.", "longitudinal_and_transverse_speeds_km_per_s": [5.95, 3.13], "at_300_k_w_per_m_k": 1.1, "at_high_temperature_w_per_m_k": 1.3}, "thermodynamics": {"method": "Our harmonic sums over the same r²SCAN+rVV10 modes of our DFT code, at constant volume.", "known_error": "They weren't checked against measurements. They leave out anharmonicity, expansion, the glass transition and the configurational entropy.", "heat_capacity_j_per_g_k": {"100 K": 0.167, "150 K": 0.264, "200 K": 0.341, "250 K": 0.396, "300 K": 0.436, "400 K": 0.487, "500 K": 0.515, "600 K": 0.531}, "vibrational_entropy_at_300_k_j_per_k_and_mole_of_atoms": 18.8, "zero_point_energy_mev_per_atom": 68.2}, "vibrations": {"method": "Our sums over the same harmonic r²SCAN+rVV10 modes and Allen–Feldman diffusivities of our DFT code, with the cells pooled. A participation ratio is 1 where all atoms share a mode's energy equally.", "known_error": "They weren't checked against measurements. In four cells of various glasses, VASP's wavenumbers agreed within about 5 cm⁻¹ (root mean square). So small a cell describes the lowest band poorly, and overstates a localised mode's participation ratio.", "columns": ["per cent of the modes", "their mean diffusivity in mm²/s", "per cent of the conductivity at 300 K", "their mean participation ratio at Γ", "per cent of the infrared intensity at Γ, by the Born charges of every cell"], "by_wavenumber_per_cm": {"0 to 50": [1.0, 1.274, 4.3, 0.17, 0.1], "50 to 100": [5.2, 0.641, 10.5, 0.25, 0.7], "100 to 150": [8.6, 0.509, 13.7, 0.3, 1.6], "150 to 200": [9.1, 0.477, 13.1, 0.37, 3.8], "200 to 250": [9.0, 0.439, 11.5, 0.42, 6.9], "250 to 300": [9.2, 0.394, 10.1, 0.45, 13.1], "300 to 350": [8.6, 0.351, 7.9, 0.46, 15.7], "350 to 400": [7.9, 0.345, 6.7, 0.42, 16.1], "400 to 450": [7.7, 0.344, 6.1, 0.39, 12.8], "450 to 500": [7.7, 0.313, 5.1, 0.37, 10.5], "500 to 550": [6.8, 0.29, 3.8, 0.34, 7.3], "550 to 600": [5.5, 0.28, 2.7, 0.3, 4.5], "600 to 650": [3.1, 0.226, 1.1, 0.28, 1.8], "650 to 700": [3.8, 0.271, 1.4, 0.32, 1.7], "700 to 750": [3.5, 0.252, 1.1, 0.23, 1.3], "750 to 800": [2.3, 0.18, 0.5, 0.14, 1.0], "800 to 850": [0.9, 0.116, 0.1, 0.07, 0.6], "850 to 900": [0.1, 0.101, 0.0, 0.03, 0.1]}}, "dielectric_response": {"method": "Perturbation theory in r²SCAN+rVV10 by our DFT code, on a shifted 2×2×2 mesh, with the ions' part from the harmonic modes at Γ. One soft mode can dominate that part in a cell, so these are medians over every cell.", "known_error": "These weren't themselves checked against measurements. In 356 oxide cells both constants were a median 2% above those of a method in VASP, whose static constant erred by about 25% against measured oxides. That one was 1.6 to 1.8 times too high for five of nine films with much La or Zr, and only 0.4 to 0.6 of the four highest measured constants, those of Nb₂O₅, SrTa₂O₆, LaLuO₃ and a bismuth borate.", "electronic_dielectric_constant": 4.71, "static_dielectric_constant": 24.4, "mean_born_charges_e": {"Hf": 5.08, "O": -2.59, "Zr": 5.18}}, "notes_on_the_results": {"remarks": ["2 of the 6 melts showed Bragg peaks at first, and ended amorphous only when cooled again, faster."]}, "run_times": ["r²SCAN+rVV10 relaxation, perturbation theory with a field and Allen–Feldman sums in our DFT code, 6 runs (99 to 102 atoms): 497 to 621 s each on 16 vCPUs (AMD EPYC)."]}